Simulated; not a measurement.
{"formula": "RbGdS2", "space_group": "R-3m", "property": "Bader charges", "method": {"name": "r²SCAN+rVV10, with Bader's analysis of the density", "program": "our DFT code", "known_error": "In our tests on over 100 crystals, our DFT code's and VASP's mean charges of an element differed by 0.01 e in the median, and by about 0.3 e at most, in perchlorates, where our DFT code's match a calculation with all the electrons."}, "notes": ["A Bader charge is not an oxidation state: in a salt it's usually smaller, and in an alloy it also counts how the atoms share the space.", "Our own script averages the atoms' charges, and gives any maximum of the density on a bond between two like atoms of a non-metal or metalloid to those atoms.", "The remaining notes are on the crystal's structure and ground state.", "The gap in r²SCAN+rVV10 is typically 20 to 30% too narrow, by our tests.", "r²SCAN+rVV10 can choose the wrong magnetic order, or give one to a crystal that really has none."], "values": {"mean_charges_e": {"Rb": 0.8, "Gd": 1.94, "S": -1.37}, "mean_basin_volumes_Å3": {"Rb": 27.3, "Gd": 16.9, "S": 33.0}}, "structure": {"cell": {"a": 4.091, "c": 22.829}, "sites": [["Rb", "3a", 0, 0, 0], ["Gd", "3b", 0, 0, 0.5], ["S", "6c", 0, 0, 0.2318]], "relaxed_in": "r²SCAN+rVV10", "starting_structure": "a measured one from the Crystallography Open Database"}, "ground_state": {"method": "r²SCAN+rVV10", "program": "our DFT code", "energy_above_hull_meV_per_atom": 0, "magnetic_order": "antiferromagnetic"}, "run_times": {"this_property": ["Our DFT code, r²SCAN+rVV10 single point with Bader charges (8 atoms, 196 k-points, spin-polarised): 18 s on 16 vCPUs (AMD EPYC)."]}}